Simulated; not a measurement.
{"formula": "Rb3SrCe2S6", "space_group": "C2/m", "property": "relaxed structure and formation energy", "method": {"name": "r²SCAN+rVV10", "program": "dft", "known_error": "On compounds with a large volume per atom in our tests, it missed measured formation enthalpies by 0.06 eV per atom and volumes by 1.7% on average. Its competing phases and elements may have used any of our builds. Put on one zero, their energies agreed within 0.13 meV per atom in nine of ten, but about one magnetic run in fifty ended in another state."}, "notes": ["A learned potential took the relaxation's first steps, and DFT finished it. No distortion of lower symmetry was looked for, except any that an order of spins or orbitals brings, so the crystal may be unstable against one.", "The hull is built from a list of measured and predicted phases of these elements, in the same method. Most of those were relaxed by a learned potential and then loosely by DFT, which in a few left the potential's cell as it was.", "The states at the Fermi level are averaged over about 0.1 eV.", "A label such as Rb1 counts that element's sites, in the structure's order.", "The formation energy is relative to bcc Rb, fcc Sr (ferromagnetic in r²SCAN+rVV10, unlike the real metal; the moments lower that metal by about 8 meV per Sr atom), fcc Ce and orthorhombic S₈.", "Our list of phases has no other structure of this formula, so none was compared.", "r²SCAN leaves the 4f electron of trivalent Ce at the Fermi level, which can make an insulator a metal. A partly filled 4f shell has several states in r²SCAN, and a calculation can end in one that is up to 0.1 eV per atom above the lowest.", "r²SCAN+rVV10 can give a metal moments that are too large, or that the real one lacks, and can choose the wrong order.", "The moment on Ce is the spin alone, without the orbital moment, which opposes the spin and is usually larger."], "caution": "Some of these results are doubtful; see the notes after them.", "values": {"formation_energy_eV_per_atom": -2.056, "energy_above_hull_meV_per_atom": 0, "cohesive_energy_eV_per_atom": 4.69, "band_gap_eV": 0.0, "states_at_fermi_level_per_eV_per_atom": 0.9, "unenhanced_sommerfeld_coefficient_mJ_per_K2_per_mol_of_atoms": 2.12, "density_g_per_cm3": 3.85, "volume_Å3_per_atom": 29.33, "magnetic_order": "antiferromagnetic", "kind_of_order_is_decided_in_this_method": false, "net_moment_μB_per_formula_unit": 0.0, "dimensions_of_bonding": 3, "is_polar": false, "nearest_neighbours_Å": {"Ce–S": 2.8, "Sr–S": 2.98, "Rb–S": 3.25}, "neighbours": {"Rb1": "6 S (2 at 3.25 and 4 at 3.40 Å) [RbS₆ octahedron, angles 76 to 104°]", "Rb2": "6 S (2 at 3.28, 2 at 3.36 and 2 at 3.40 Å) [RbS₆ octahedron, angles 76 to 105°]", "Sr": "6 S (2 at 2.98 and 4 at 2.99 Å) [SrS₆ octahedron, angles 83 to 97°]", "Ce": "6 S (2 at 2.80 and 4 at 2.81 Å) [CeS₆ octahedron, angles 82 to 94°]", "S1": "2 Ce at 2.81 Å, 1 Sr at 2.98 Å and 3 Rb (1 at 3.25 and 2 at 3.36 Å)", "S2": "2 Ce at 2.80 and 2.81 Å, 1 Sr at 2.99 Å and 3 Rb (1 at 3.28 and 2 at 3.40 Å)"}, "lowest_mixture_of_other_formulas": [{"formula": "Rb4SrCe3S8", "space_group": "R-3m", "share_of_atoms": 0.889, "formation_energy_eV_per_atom": -2.073, "structure_is_from": "Alexandria"}, {"formula": "Rb2S2", "space_group": "P-62m", "share_of_atoms": 0.056, "formation_energy_eV_per_atom": -1.103, "structure_is_from": "the Materials Project"}, {"formula": "SrS", "space_group": "Fm-3m", "share_of_atoms": 0.056, "formation_energy_eV_per_atom": -2.489, "structure_is_from": "the Materials Project"}], "energy_above_that_mixture_meV_per_atom": -13}, "structure": {"cell": {"a": 7.324, "b": 12.677, "c": 7.965, "beta": 107.86}, "sites": [["Rb", "2a", 0, 0, 0], ["Rb", "4g", 0, 0.3388, 0], ["Sr", "2d", 0, 0.5, 0.5], ["Ce", "4h", 0, 0.1673, 0.5], ["S", "4i", 0.2135, 0, 0.6969], ["S", "8j", 0.2426, 0.3235, 0.6989]], "relaxed_in": "r²SCAN+rVV10", "before_relaxation": {"source": "a calculated one from the Alexandria database", "space_group": "C2/m", "cell": {"a": 7.389, "b": 12.795, "c": 8.047, "beta": 107.86}, "sites": [["Rb", "2a", 0, 0, 0], ["Rb", "4g", 0, 0.3376, 0], ["Sr", "2d", 0, 0.5, 0.5], ["Ce", "4h", 0, 0.167, 0.5], ["S", "4i", 0.2116, 0, 0.695], ["S", "8j", 0.2425, 0.3231, 0.696]]}}, "notes_on_the_results": {"notes": ["Through its 6 S, Sr shares edges with 6 Ce. Through its 6 S, Ce shares edges with 3 Sr and 3 Ce. That count leaves out Rb.", "The relaxed crystal is itself among the listed phases, one from Alexandria.", "The magnetic order is undecided, since the states that were compared may fill their orbitals differently.", "Any gap is under 0.05 eV. Its Fermi level lies less than 0.1 eV above a gap of about 1.3 eV, with 2 electrons between them for every 24 atoms, and less than 0.1 eV below a gap of about 0.6 eV, with 2 holes between them for every 24 atoms."]}, "run_times": {"relaxation_and_ground_state": ["The learned potential PET-MAD, first guess at the structure, which DFT may not use (12 atoms): 13 s on 4 vCPUs (Intel Xeon).", "r²SCAN+rVV10 single point (12 atoms, 3×3×3 k-mesh, spin-polarised): 39 s on 4 vCPUs (Intel Xeon).", "r²SCAN+rVV10 single point, 17 runs: from 5 s (12 atoms, 100 k-points, light settings) to 82 s (24 atoms, 144 k-points, spin-polarised) on 16 vCPUs, summing to 6.3 min.", "r²SCAN+rVV10 relaxation (12 atoms, 5×5×5 k-mesh, spin-polarised, 5 steps): 20 s on 16 vCPUs (AMD EPYC).", "r²SCAN+rVV10 single point with band energies (24 atoms, 144 k-points, bands at 229 k-points, spin-polarised): 2.4 min on 16 vCPUs (AMD EPYC).", "Together these used 2.5 vCPU-hours."]}}